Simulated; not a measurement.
{"material": "amorphous Si₀.₈Sn₀.₂O₁.₇₁N₀.₁₉ on GaN", "family": "amorphous insulators on GaN and silicon carbide", "design": {"channel": "GaN", "host": "Si", "guest": "Sn", "share": 0.2, "nitrogen": 0.1}, "what": "one cell of amorphous Si₀.₈Sn₀.₂O₁.₇₁N₀.₁₉", "formula": "Sn8N8O68Si32", "method": "Quenched from the melt with the learned potential PET-MAD, which also gave the vibrations, and relaxed with its cell in r²SCAN (our DFT code). The gap with vibrations is from one snapshot, so its difference from the gap at rest is noisy. A gap is at Γ. It passes over one filled level for every 20 anions, and up to as many empty ones that are spread over fewer than ten atoms. The optical permittivity is from r²SCAN in VASP.", "check_against_measurements": {"summary": "Barriers for holes were compared with 18 photoemission values from three groups, mostly of simple oxides on GaN. A change of insulator within one group's values was 0.63 eV off, against 1.03 eV for predicting no change, but among the metal oxides alone it was hardly better than predicting no change. Barriers for electrons failed the same check (1.6 eV off, no better than no change), and oxynitrides, the interface's own dipole and the other properties are unchecked.", "properties": {"barrier for holes": {"bar": "missed, with an error in a change of 0.63 eV, where 0.5 was allowed and predicting no change gives 1.03", "least_change_taken_as_resolved": "0.65 eV"}}, "failed": {"barrier for electrons": "an error in a change of 1.63 eV, against a bar of 0.50 and 1.60 for predicting no change"}}, "known_limit": "Against 12 measured cases on GaN and SiC, ten of this method's conduction edges were within about 0.8 eV, as often high as low. MgO's was about 3 eV too low, and that of an oxide of Al and Ti 1.5 eV too high. So a change in the barrier for electrons between insulators was no better than predicting none.", "caveats": ["By our own rule, a cell is partly crystallised if its cations' strongest Bragg peak is over half a perfect crystal's. Glassy ones have 0.15 to 0.4 of it, and some lie between.", "The hybrid's gaps of these glasses can miss those of real films by about 2 eV either way. Silica's is 9.9 eV against a measured 8.9 (Afanas'ev and Stesmans, 2000), and MgO's barriers on GaN are 2.3 eV for holes and 0.1 for electrons, against a measured 1.2 and 2.8 (Supardan and colleagues, 2019)."], "quench_ps": 13.8, "partly_crystallised": false, "density_g_cm3": 2.864, "optical_permittivity_zz": 2.525, "gap_ev": {"r2scan": 3.367, "hse06": 4.364, "dielectric_dependent_pbe0": 6.503, "dielectric_dependent_pbe0_with_vibrations": 5.947}, "cations": {"Si": {"anions_around": 4.0, "median_bond_angstrom": 1.625}, "Sn": {"anions_around": 4.25, "median_bond_angstrom": 2.018}}, "largest_force_left_ev_angstrom": 0.03, "structure_from_learned_potential": {"lattice_angstrom": [[12.119, 0.0, 0.0], [0.0, 12.119, 0.0], [0.0, 0.0, 12.119]], "sites_fractional": [["O", 0.5255, 0.7143, 0.0323], ["N", 0.0341, 0.3104, 0.8633], ["O", 0.6916, 0.5376, 0.6655], ["O", 0.7703, 0.7569, 0.2], ["Si", 0.9976, 0.4466, 0.3009], ["O", 0.5207, 0.3558, 0.8129], ["O", 0.3899, 0.1673, 0.7604], ["Si", 0.782, 0.1794, 0.4297], ["Sn", 0.3721, 0.3224, 0.7165], ["Si", 0.3963, 0.5101, 0.4969], ["O", 0.3608, 0.9493, 0.2338], ["Si", 0.9007, 0.8976, 0.7294], ["Si", 0.0895, 0.0001, 0.023], ["O", 0.4937, 0.1958, 0.5867], ["Si", 0.5561, 0.9375, 0.5648], ["O", 0.8842, 0.5447, 0.5754], ["Si", 0.1615, 0.3746, 0.8907], ["Sn", 0.5512, 0.5021, 0.7267], ["Si", 0.1568, 0.5936, 0.2009], ["Si", 0.0062, 0.5548, 0.5225], ["O", 0.8469, 0.4905, 0.9713], ["O", 0.8307, 0.057, 0.4581], ["O", 0.799, 0.2124, 0.2992], ["O", 0.8134, 0.8432, 0.4086], ["Si", 0.8225, 0.5145, 0.6876], ["Si", 0.8487, 0.6104, 0.9134], ["O", 0.0663, 0.4924, 0.1965], ["N", 0.725, 0.6823, 0.9295], ["O", 0.4321, 0.2023, 0.3815], ["O", 0.3842, 0.1206, 0.0976], ["O", 0.4771, 0.6185, 0.4845], ["Si", 0.1204, 0.3227, 0.4743], ["O", 0.5067, 0.7978, 0.3366], ["O", 0.9816, 0.5398, 0.3912], ["O", 0.0488, 0.8724, 0.0034], ["N", 0.0752, 0.6662, 0.5573], ["Sn", 0.3947, 0.6035, 0.1286], ["Si", 0.503, 0.1236, 0.7016], ["N", 0.425, 0.4564, 0.6298], ["O", 0.2281, 0.328, 0.9959], ["O", 0.6482, 0.1818, 0.4392], ["O", 0.8968, 0.8929, 0.5971], ["O", 0.9234, 0.8914, 0.2171], ["O", 0.5851, 0.1267, 0.1707], ["O", 0.2752, 0.534, 0.2124], ["Si", 0.0426, 0.7764, 0.9022], ["O", 0.5106, 0.0167, 0.4658], ["O", 0.6037, 0.5034, 0.0129], ["O", 0.8687, 0.2584, 0.1028], ["O", 0.2719, 0.5477, 0.4802], ["N", 0.3244, 0.7858, 0.413], ["O", 0.4982, 0.3217, 0.1057], ["Sn", 0.1794, 0.2704, 0.1476], ["Si", 0.3417, 0.9926, 0.1074], ["O", 0.5114, 0.9937, 0.6789], ["O", 0.8694, 0.5986, 0.7819], ["Sn", 0.8901, 0.7945, 0.0895], ["N", 0.9471, 0.6947, 0.9673], ["O", 0.3576, 0.7505, 0.18], ["O", 0.3297, 0.595, 0.978], ["O", 0.8799, 0.4083, 0.258], ["Si", 0.5227, 0.1503, 0.4616], ["Si", 0.8804, 0.1316, 0.0574], ["O", 0.1375, 0.5056, 0.9111], ["Si", 0.5269, 0.8537, 0.0136], ["O", 0.8369, 0.267, 0.5115], ["O", 0.0903, 0.0567, 0.9017], ["O", 0.8905, 0.153, 0.9239], ["N", 0.8472, 0.3823, 0.7254], ["O", 0.2318, 0.3621, 0.7766], ["O", 0.507, 0.8148, 0.558], ["O", 0.1329, 0.6837, 0.2937], ["O", 0.2538, 0.3073, 0.4665], ["O", 0.3059, 0.3097, 0.2485], ["Si", 0.5993, 0.6245, 0.9542], ["Si", 0.988, 0.1121, 0.8351], ["Si", 0.3809, 0.8255, 0.2861], ["Si", 0.7283, 0.8234, 0.8938], ["O", 0.0676, 0.2181, 0.535], ["O", 0.5978, 0.8619, 0.8994], ["Si", 0.8044, 0.3122, 0.2108], ["Sn", 0.8684, 0.3503, 0.8904], ["O", 0.5971, 0.9207, 0.1039], ["Si", 0.3526, 0.3107, 0.3702], ["O", 0.8044, 0.8855, 0.9829], ["Si", 0.5801, 0.4276, 0.1245], ["O", 0.0714, 0.3449, 0.3509], ["O", 0.5383, 0.1797, 0.9588], ["O", 0.1477, 0.6504, 0.0804], ["Si", 0.6021, 0.253, 0.8668], ["Sn", 0.1909, 0.6907, 0.448], ["O", 0.7118, 0.3041, 0.9152], ["Si", 0.667, 0.0211, 0.1576], ["O", 0.2098, 1.0, 0.0793], ["N", 0.0278, 0.2314, 0.7744], ["O", 0.6131, 0.1669, 0.7645], ["O", 0.7689, 0.069, 0.0861], ["O", 0.0621, 0.4235, 0.5534], ["O", 0.5137, 0.5175, 0.1976], ["O", 0.688, 0.9356, 0.5646], ["Si", 0.1979, 0.6138, 0.9617], ["O", 0.7817, 0.8521, 0.7745], ["O", 0.5297, 0.6108, 0.8409], ["O", 0.6905, 0.3726, 0.1757], ["Si", 0.8082, 0.9339, 0.5062], ["Si", 0.5001, 0.1893, 0.0867], ["Si", 0.8043, 0.8628, 0.2777], ["O", 0.7179, 0.9679, 0.268], ["O", 0.9945, 0.0683, 0.0913], ["O", 0.0006, 0.8309, 0.7882], ["Sn", 0.9508, 0.2904, 0.6285], ["O", 0.1608, 0.7179, 0.8834], ["O", 0.4288, 0.4146, 0.4085], ["O", 0.4057, 0.9118, 0.0175], ["O", 0.9248, 0.028, 0.7548], ["Si", 0.4565, 0.748, 0.4538]]}, "structure_after_r2scan": {"lattice_angstrom": [[11.98, 0.17, -0.254], [0.17, 11.898, 0.368], [-0.254, 0.368, 12.418]], "sites_fractional": [["O", 0.5233, 0.7194, 0.0213], ["N", 0.0304, 0.3166, 0.8626], ["O", 0.6783, 0.5571, 0.6624], ["O", 0.7865, 0.7443, 0.208], ["Si", 0.9934, 0.4456, 0.3037], ["O", 0.5216, 0.3558, 0.81], ["O", 0.4069, 0.1596, 0.7279], ["Si", 0.7824, 0.181, 0.4227], ["Sn", 0.3687, 0.3193, 0.7269], ["Si", 0.3812, 0.5116, 0.5038], ["O", 0.3697, 0.9569, 0.2301], ["Si", 0.8973, 0.9074, 0.7316], ["Si", 0.0894, 0.9926, 0.023], ["O", 0.5473, 0.1972, 0.5794], ["Si", 0.5641, 0.9293, 0.5615], ["O", 0.8736, 0.5578, 0.5724], ["Si", 0.1589, 0.3658, 0.906], ["Sn", 0.5407, 0.5121, 0.7222], ["Si", 0.1656, 0.5882, 0.2039], ["Si", 0.9919, 0.5626, 0.5123], ["O", 0.8431, 0.4891, 0.9635], ["O", 0.8184, 0.0515, 0.4603], ["O", 0.8242, 0.2144, 0.3011], ["O", 0.8446, 0.8384, 0.4069], ["Si", 0.8125, 0.5277, 0.6824], ["Si", 0.8441, 0.614, 0.9062], ["O", 0.0855, 0.4803, 0.2178], ["N", 0.7191, 0.6882, 0.9216], ["O", 0.4213, 0.2037, 0.3986], ["O", 0.3774, 0.132, 0.0924], ["O", 0.4642, 0.6195, 0.5002], ["Si", 0.109, 0.3196, 0.4884], ["O", 0.5071, 0.798, 0.3516], ["O", 0.9619, 0.5385, 0.3853], ["O", 0.0532, 0.8624, 0.0098], ["N", 0.0594, 0.6784, 0.5332], ["Sn", 0.4049, 0.6089, 0.1345], ["Si", 0.5321, 0.1232, 0.6913], ["N", 0.4057, 0.4609, 0.6389], ["O", 0.1991, 0.3287, 0.0278], ["O", 0.6473, 0.1928, 0.4008], ["O", 0.8984, 0.8931, 0.6046], ["O", 0.9378, 0.88, 0.2112], ["O", 0.5832, 0.1193, 0.1665], ["O", 0.2933, 0.5485, 0.2303], ["Si", 0.0434, 0.7747, 0.9085], ["O", 0.5244, 0.0197, 0.4641], ["O", 0.6005, 0.5055, 0.0063], ["O", 0.8777, 0.2523, 0.1003], ["O", 0.2559, 0.55, 0.4729], ["N", 0.3152, 0.7884, 0.4005], ["O", 0.4941, 0.3258, 0.0996], ["Sn", 0.1663, 0.2578, 0.175], ["Si", 0.3443, 0.9997, 0.1042], ["O", 0.5481, 0.991, 0.6736], ["O", 0.862, 0.6053, 0.7774], ["Sn", 0.8957, 0.7825, 0.0917], ["N", 0.945, 0.6912, 0.9653], ["O", 0.3761, 0.7603, 0.1773], ["O", 0.3383, 0.5871, 0.9891], ["O", 0.8854, 0.4157, 0.2331], ["Si", 0.5352, 0.1554, 0.4567], ["Si", 0.8799, 0.128, 0.0522], ["O", 0.1525, 0.5035, 0.8986], ["Si", 0.5288, 0.8616, 0.011], ["O", 0.8262, 0.2631, 0.5126], ["O", 0.0864, 0.0489, 0.9013], ["O", 0.8872, 0.1515, 0.9207], ["N", 0.8329, 0.3889, 0.7201], ["O", 0.2482, 0.3228, 0.8208], ["O", 0.4869, 0.8201, 0.5637], ["O", 0.1241, 0.6873, 0.2753], ["O", 0.2443, 0.3087, 0.4814], ["O", 0.2877, 0.3221, 0.2674], ["Si", 0.5926, 0.63, 0.9442], ["Si", 0.9835, 0.1147, 0.8344], ["Si", 0.3858, 0.8287, 0.2847], ["Si", 0.726, 0.8343, 0.8941], ["O", 0.0606, 0.2152, 0.5558], ["O", 0.5961, 0.8813, 0.9005], ["Si", 0.8169, 0.3085, 0.2018], ["Sn", 0.8646, 0.3534, 0.8831], ["O", 0.6042, 0.9117, 0.1055], ["Si", 0.3403, 0.3153, 0.3865], ["O", 0.8062, 0.8841, 0.9858], ["Si", 0.5836, 0.4254, 0.1169], ["O", 0.0513, 0.3343, 0.3678], ["O", 0.5344, 0.1819, 0.9589], ["O", 0.1494, 0.6269, 0.0772], ["Si", 0.6052, 0.2503, 0.8698], ["Sn", 0.1758, 0.6989, 0.4302], ["O", 0.7131, 0.3027, 0.9209], ["Si", 0.6712, 0.0148, 0.1546], ["O", 0.2109, 0.9966, 0.0796], ["N", 0.0232, 0.2377, 0.7765], ["O", 0.6262, 0.1625, 0.7776], ["O", 0.7663, 0.0696, 0.0804], ["O", 0.0492, 0.4267, 0.5546], ["O", 0.5307, 0.5148, 0.1947], ["O", 0.691, 0.8912, 0.5448], ["Si", 0.205, 0.6044, 0.9634], ["O", 0.7778, 0.8698, 0.7785], ["O", 0.5199, 0.6181, 0.8324], ["O", 0.6947, 0.3585, 0.1643], ["Si", 0.8131, 0.9201, 0.5015], ["Si", 0.4974, 0.1923, 0.0823], ["Si", 0.8243, 0.8524, 0.2774], ["O", 0.7325, 0.9591, 0.2629], ["O", 0.9957, 0.0592, 0.0873], ["O", 0.9996, 0.8384, 0.7965], ["Sn", 0.9367, 0.294, 0.6316], ["O", 0.1648, 0.7188, 0.8906], ["O", 0.4197, 0.4162, 0.4244], ["O", 0.4083, 0.9267, 0.0153], ["O", 0.9196, 0.0404, 0.7485], ["Si", 0.445, 0.7521, 0.4614]]}, "run_times": ["r²SCAN and HSE06 on the channel's crystal in our DFT code (4 atoms): 11 s on 16 vCPUs (Intel Xeon).", "melt, quench and vibrations of the glass with PET-MAD, 6 runs (116 atoms): 1,977 to 2,697 s each on 4 vCPUs (AMD EPYC).", "r²SCAN relaxation of the glass in our DFT code, 6 runs (116 atoms): 397 to 1,104 s each on 16 vCPUs (Intel Xeon).", "levels of the glass in our DFT code, once with HSE06 and twice with dielectric-dependent PBE0, 6 runs (116 atoms): 349 to 470 s each on 16 vCPUs (Intel Xeon).", "melt and quench of the insulator on the channel with PET-MAD, 10 runs (293 atoms): 1,261 to 1,704 s each on 16 vCPUs (AMD EPYC).", "r²SCAN relaxation of the stack in our DFT code, 10 runs (383 atoms): 493 to 1,482 s each on 16 vCPUs (Intel Xeon)."]}